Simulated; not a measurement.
{"formula": "Bi2In4S9", "space_group": "P-3c1", "property": "point defect", "of": {"defect": "Sn on In's site", "site": ["In", "4d", "1/3", "2/3", 0.0199]}, "method": {"name": "r²SCAN supercell at one k-point, searched from several starting structures in PBEsol, corrected for its size, and set against HSE06's band edges", "program": "VASP 6.6.1, with our DFT code for the band edges and the permittivity, and pydefect 0.10.1 for the correction"}, "notes": ["Charges from +1 to −1 were calculated, in a supercell of 90 atoms whose images lie 11.7 Å apart. There, at one mean-value k-point, away from Γ, VASP relaxed twelve defect structures with PBEsol, and then, with r²SCAN, the best at each charge that the defect held. A relaxation stops, often at its first step in the second functional, once it is predicted to gain under 4 meV more in the first or 8 meV in the second, and that gain is counted. One that runs out of steps may have up to 50 meV left. The size correction (after Kumagai and Oba) uses a static permittivity of 25 to 29 by axis. Of two sites it is on the one that is lowest at a charge of +1, by 0.16 eV in PBEsol. Its other charges were started only there, and on another site its levels may differ.", "Only the nearest neighbours are listed, so longer bonds may be left out.", "The remaining notes are on the crystal's structure and ground state.", "Without spin–orbit coupling, the gap in r²SCAN of a compound of Pb, Bi or Po can be far wider than the real one, as it is in PbTe and Bi₂Te₃.", "With spin–orbit coupling a gap in r²SCAN is usually too narrow, so it needn't be nearer the real one than the gap without."], "caution": "Some of these results are doubtful; see the notes after them.", "structure": {"cell": {"a": 6.765, "c": 18.208}, "sites": [["Bi", "4c", 0, 0, 0.146], ["In", "4d", "1/3", "2/3", 0.0199], ["In", "4d", "1/3", "2/3", 0.3154], ["S", "6f", 0.32, 0, 0.25], ["S", "12g", 0.0343, 0.3829, 0.919]], "relaxed_in": "r²SCAN", "starting_structure": "a calculated one from the Alexandria database"}, "values": {"host_band_gap_eV": 1.95, "stable_charges": null, "transition_levels": [{"charges": "+1/0", "above_valence_band_eV": null, "below_conduction_band_eV": null}, {"charges": "0/-1", "above_valence_band_eV": null, "below_conduction_band_eV": null}], "formation_energy_with_fermi_level_at_valence_band_top_eV": {"+1": -0.93, "0": null, "-1": 1.89}, "formation_energy_with_fermi_level_in_mid_gap_eV": null, "growth_for_these_energies": {"favours_the_defect": "most", "chemical_potentials_from_elements_at_0_K_eV": {"Sn": -0.47, "In": -1.16}, "in_equilibrium_with": ["the phases into which the crystal would decompose, in its place", "solid In₂S₃ from the Materials Project", "solid Sn₂S₃ from the Materials Project"]}, "unpaired_electrons": {"+1": 0, "0": 1, "-1": 0}}, "ground_state": {"method": "r²SCAN", "program": "our DFT code", "energy_above_hull_meV_per_atom": 54, "magnetic_order": "none"}, "notes_on_the_results": {"notes": ["Aligned by the mean electrostatic potential, HSE06's valence-band top lies 0.26 eV below r²SCAN's, and its conduction-band bottom 0.10 eV above r²SCAN's, whose gap is 1.59 eV with the supercell's settings. These values leave out spin–orbit coupling, which narrows the ground state's gap by 0.22 eV. Unless it is said below, a deep level stays put while those edges move, so its depth changes by that edge's shift.", "At a charge of +1, it has 6 S at 2.54 to 2.63 Å, where In had 6 S at 2.59 to 2.70 Å. At a charge of −1, it has 6 S at 2.76 to 2.84 Å, where In had 6 S at 2.59 to 2.70 Å. At a charge of 0 the defect has the localised electron. 30% of its orbital is on one Sn, with 45% in all on six S nearby. The Sn's 6 bonds to S, of 2.54 to 2.63 Å, lengthen by 0.10 Å.", "These energies put the crystal 54 meV per atom above its competing phases of other formulas, so it is taken as level with them, which narrows the chemical potentials' range or fixes them.", "The following capture's numbers are only for information, and aren't settled, since the energy of one of its two charges isn't. At a charge of 0 the defect can capture a hole from the valence-band top, which frees 1.36 eV. The atoms then move, by 2.1 amu^½ Å in mass-weighted distance, and give 0.42 eV to phonons, so the emission peaks at 0.94 eV. Of that relaxation, 0.08 eV is the correction for the cell's size, mostly for the ions' polarisation beyond it. The motion and its forces are only those within the cell. By the forces that set off that motion, the phonons' mean energy is 31 meV, and so the Huang–Rhys factor is 14. That makes the band 0.27 eV wide at half its height in the cold, and 0.37 eV at 300 K. The two states' parabolas cross 0.52 eV up, which is the classical barrier to capture without light. Any error in HSE06's gap passes into these energies.", "At a charge of 0 the electron is loosely trapped. In our tests such ones came out up to 1.1 eV deeper than in HSE06, so that charge's energy and levels aren't settled. That charge may be the lowest in mid-gap, so the energy there isn't settled.", "These numbers aren't settled, and are only for information. The charges that came out stable are +1, 0 and −1. With the Fermi level at the valence-band top, the formation energy came out at 0.43 eV at a charge of 0. A localised carrier's energy is from an orbital of the distorted cell without it, and moves with its band edge from r²SCAN to HSE06. Counted from the valence-band top, the runs put the level (+1/0) at 1.36 eV and the level (0/−1) at 1.47 eV. In mid-gap the formation energy came out at 0.04 eV.", "With the Fermi level less than 0.93 eV above the valence-band top, or less than 0.06 eV below the conduction-band bottom, its energy is below zero, so it would form until it had pushed the Fermi level back. No growth is in equilibrium with so unstable a crystal. Its own atoms' chemical potentials are on average 0.05 eV higher than those that are used, and one element's may be many times that, which would shift the formation energies, but not the levels.", "The remaining notes are on the crystal's structure and ground state.", "Another structure of this formula, a measured one (COD 2107395) in space group P2_1/m, lies 48 meV per atom below the crystal.", "The ground state's band edges weren't searched for again with spin–orbit coupling, so its gap with that may be too wide."], "on_the_method": {"known_error": "Twenty donors' levels were 0.15 eV from measured ones on average, but the seven deeper than 0.1 eV were 0.4 off and the worst 1.4; formation energies were 0.5 eV off for Schottky and Frenkel pairs, nearly all in halides, and a like calculation of neutral oxygen vacancies was 0.8 eV off."}}, "run_times": {"this_property": ["Our DFT code, r²SCAN single point (30 atoms, 36 k-points): 20 s on 4 vCPUs (AMD EPYC).", "Our DFT code, HSE06 single point with band energies (30 atoms, 36 k-points, bands at 2 k-points): 3.6 min on 32 vCPUs (AMD EPYC).", "Our DFT code, r²SCAN single point with band energies (30 atoms, 36 k-points, bands at 4 k-points): 18 s on 16 vCPUs (AMD EPYC).", "Our DFT code, r²SCAN DFPT Γ-point phonons, permittivity and Born charges with their ground state (30 atoms, 36 k-points, further k-points of its own for the field's response): 2.3 min on 16 vCPUs (AMD EPYC).", "pydefect, finite-size charge corrections, 17 runs: 2 to 3 s each on 4 vCPUs (AMD EPYC), summing to 44 s.", "Its runs, timed or not, include those on the perfect crystal, and any on an element, but not those behind its hull of competing phases."]}}